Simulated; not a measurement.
{"step": "SiBr2CH3* → CH3* + SiBr2*", "face": "TiSi(210)", "about": "Part of a network of reactions for the thermal atomic layer deposition of TiSi on itself. The slab was cut from the crystal at rev-vdW-DF2's lattice (a = 6.520, b = 3.632, c = 4.994 Å), and is 8.2 Å thick, with its lowest 56% of atoms held and Si outermost. In rev-vdW-DF2 it had the lowest surface energy of 38 endings of 9 low-index faces that aren't polar, each in its smallest cell, at chemical potentials midway between those of the film's equilibria with its two neighbouring solids. In rev-vdW-DF2's tests of this slab with Cl, CO and an adatom, a finer k-mesh than the energies' moved an energy of adsorption by up to 0.005 eV (0.3%), a wider cell (where the site was the same) by 0.006 eV (0.4%), and more held layers by 0.03 eV (1.6%), where the percentages are of those energies' mean size.", "method": "Plane-wave PAW DFT in our DFT code. rev-vdW-DF2 made the structures and vibrations, from starts that learned potentials proposed, and r²SCAN+rVV10, optB88-vdW and RPBE are single points on those structures. optB88-vdW is close kin to rev-vdW-DF2, so their agreement shows little, and RPBE has no dispersion, so it binds large fragments too weakly. A star marks what is adsorbed. Each fragment is alone in its cell on a clean face, where a film that grows is crowded and rough. Energies are electronic, with no zero-point energy unless they say so. The slab is Ti32Si32, with its lowest 36 atoms held, in a cell of 0.97 nm² by 25 Å, with a dipole correction. Its k-mesh is 2×2 shifted for structures and 3×3 shifted for energies, which are extrapolated from a Gaussian smearing of 0.2 eV. Each energy had a search for lower electronic states. rev-vdW-DF2's also tested for a magnet, and the other methods have spin only where it found one. Wavenumbers are with the slab held still, so by the reduced mass the stretch of a bond to one of its atoms is too low, by up to about half where that atom is much the lighter. Reactants and products are each at their lowest found, and apart, from runs that aren't among those timed here. Atoms count as bonded within 1.22 times the sum of their covalent radii plus 0.1 Å, and hollows of different stacking aren't told apart.", "search": "The learned potential PET-MAD began 18 scans and 40 guesses with the bonds half made, and refined the lowest, which it also tried at 24 other places. Another learned potential climbed from 32 copies of the lowest tops. DFT tried 3 of the lowest paths, and a lower one may exist. Moves between sites and conformers are taken to be faster than the step. One calculator jumped between all these structures, which is the likely cause of any warning on its trajectory's energy.", "known_errors": ["Against 15 barriers of small molecules on Ru, Rh, Ir and NiAl, derived from measurements (three are those of functionals that match molecular beams, one of them RPBE), the mean absolute error was 0.41 eV (46% of the mean size) in rev-vdW-DF2, 0.50 (55%) in r²SCAN+rVV10, 0.35 (39%) in optB88-vdW and 0.16 (18%) in RPBE. On average rev-vdW-DF2 put the 7 from the gas 0.56 eV (77%) too low, the 5 splittings on the surface 0.29 eV (31%) too low and the 3 recombinations 0.28 eV (22%) too high. In rev-vdW-DF2, 29 differences between them of over 0.2 eV (0.87 on average) were 58% off, and 86% had the right sign. So rev-vdW-DF2 missed our pass mark (0.2 eV and 25%, with differences under 50% off and 85% right in sign). RPBE met it. Trends between faces are barely tested. No measured case had a halogen, a precursor or a large ligand, or was on Mo or a silicide.", "A random 162 steps were searched again on PET-MAD alone, about three times as hard and from another seed. In rev-vdW-DF2 its top was over 0.1 eV lower (about 14% of a typical barrier) in 24, and that much higher in 11. Only 10 of the lower ones were converged saddles that lead to the products, and those were at most 0.5 eV lower.", "As a test of the program alone, VASP made r²SCAN+rVV10 single points on the same structures for 1099 steps of smaller fragments without spin. Its barriers differed from our DFT code's by a mean 0.004 eV (0.6% of their mean size), and by at most 0.03."], "outcome": "The top is a saddle that was converged on DFT's forces, with a negative curvature along its mode. DFT relaxations from its two sides gave the structures before and after it. Those could stop at 0.05 eV/Å, so either may be a shelf and no true minimum.", "top_above_the_reactants_eV": {"rev-vdW-DF2": 1.41, "r²SCAN+rVV10": 1.52, "optB88-vdW": 1.4, "RPBE": 1.38, "range": "0.14 eV, 10% of their mean size (0.12 eV without RPBE)"}, "reaction_energy_eV": {"rev-vdW-DF2": 0.6, "r²SCAN+rVV10": 0.74, "optB88-vdW": 0.69, "RPBE": 0.86, "range": "0.26 eV, 36% of their mean size (0.14 eV without RPBE)", "signs": "agree"}, "rates": {"about": "By transition-state theory, at kT/h over the highest in free energy of the top and the two sides, with no tunnelling, diffusion or count of equivalent paths. Where two fragments meet, a constant is per site, and is to be multiplied by both coverages. The adsorbate's atoms vibrate harmonically on a rigid slab, with imaginary modes and those under 50 cm⁻¹ raised to that, which understates the entropy of what is loosely bound.", "°C": [200, 300, 400], "forward": {"rev-vdW-DF2_zero_point_change_to_the_top_eV": -0.07, "rev-vdW-DF2_prefactor_over_the_top_at_300_°C_per_s": "4.6e+12", "log10_rate_constant_per_s": {"rev-vdW-DF2": [-1.6, 0.9, 2.7], "r²SCAN+rVV10": [-2.8, 0.0, 1.9], "optB88-vdW": [-1.5, 1.0, 2.8], "RPBE": [-1.3, 1.1, 2.9], "range": [1.5, 1.1, 1.0], "range_without_RPBE": [1.3, 1.0, 0.9]}}, "backward": {"rev-vdW-DF2_zero_point_change_to_the_top_eV": -0.04, "rev-vdW-DF2_prefactor_over_the_top_at_300_°C_per_s": "1.5e+13", "log10_rate_constant_per_s": {"rev-vdW-DF2": [5.0, 6.5, 7.5], "r²SCAN+rVV10": [5.2, 6.7, 7.7], "optB88-vdW": [6.0, 7.3, 8.3], "RPBE": [8.0, 8.9, 9.6], "range": [3.0, 2.4, 2.1], "range_without_RPBE": [1.0, 0.8, 0.8]}}}, "in_rev-vdW-DF2": {"apart": {"SiBr2CH3*": "Si to 1 Ti; Br to 1 Ti (×2)", "SiBr2*": "Br to 1 Ti (×2); Si to 1 Si and 1 Ti", "CH3*": "C to 1 Si and 2 Ti; H to 1 Ti"}, "along_the_path": {"before": {"eV_against_the_top_on_the_structures_mesh": -0.95, "parting_C1–Si5_Å": 1.9, "bonded": "Si to 1 Ti; Br to 1 Ti"}, "top": {"eV_against_the_top_on_the_structures_mesh": 0.0, "parting_C1–Si5_Å": 3.04, "bonded": "C to 1 Ti; Si to 1 Ti; Br to 1 Ti"}, "after": {"eV_against_the_top_on_the_structures_mesh": -0.16, "parting_C1–Si5_Å": 4.24, "bonded": "C to 1 Ti; Si to 1 Si and 2 Ti; Br to 1 Ti"}}, "at_the_top": {"bonds_to_the_slab_Å": {"C1–Ti(s)": [2.15], "Si5–Ti(s)": [2.4], "Br7–Ti(s)": [2.72]}, "own_bonds_Å": {"C1–H2": 1.1, "C1–H3": 1.1, "C1–H4": 1.13, "Si5–Br6": 2.27, "Si5–Br7": 2.39}, "bader_charge_e": -0.82, "bader_charges_e": {"C1": -0.46, "H2": 0.01, "H3": 0.01, "H4": -0.03, "Si5": 0.86, "Br6": -0.62, "Br7": -0.6}, "work_function_eV": {"clean": 4.59, "with_it": 4.85}, "d_band_centre_of_the_bonded_atoms_when_clean_eV": 1.03, "largest_move_of_a_slab_atom_Å": 0.34, "wavenumbers_cm-1": "90i 36 40 65 84 113 128 138 156 214 293 340 422 455 526 1102 1313 1384 2734 2984 3039", "structure_Å": "C1 0.00 0.00 2.06; H2 -0.32 -0.88 2.63; H3 0.72 0.59 2.65; H4 -0.92 0.64 1.92; Si5 2.55 -1.54 1.50; Br6 3.46 -0.74 3.41; Br7 1.65 -3.60 2.33; Ti(s) -0.01 0.17 -0.09; Ti(s) 2.86 -1.14 -0.85; Ti(s) 2.20 -4.22 -0.26"}}, "run_times": ["a search for a fragment's poses with the learned potential PET-MAD (71 atoms): 259 s on 16 vCPUs (Intel Xeon).", "a search for a step's saddles with the learned potential PET-MAD (71 atoms): 1,092 s on 16 vCPUs (AMD EPYC).", "rev-vdW-DF2 search for a saddle and its ends in our DFT code, with the learned potential PET-MAD choosing the steps, 2 runs (71 atoms): 307 to 552 s each on 16 vCPUs (AMD EPYC).", "rev-vdW-DF2 relaxation of a slab in our DFT code (64 atoms): 52 s on 16 vCPUs (Intel Xeon).", "rev-vdW-DF2 single point on a slab in our DFT code, with a search for lower electronic states, 3 runs (64 to 71 atoms): 60 to 596 s each on 16 vCPUs (AMD EPYC, Intel Xeon).", "r²SCAN+rVV10 single point on a slab in our DFT code, with a search for lower electronic states, 2 runs (64 to 71 atoms): 104 to 346 s each on 16 vCPUs (AMD EPYC, Intel Xeon).", "optB88-vdW single point on a slab in our DFT code, with a search for lower electronic states, 2 runs (64 to 71 atoms): 67 to 72 s each on 16 vCPUs (Intel Xeon).", "RPBE single point on a slab in our DFT code, with a search for lower electronic states, 2 runs (64 to 71 atoms): 32 to 97 s each on 16 vCPUs (Intel Xeon).", "searches for saddles and their ends with a learned potential, and not DFT (71 atoms): 20 s on one shared H100.", "rev-vdW-DF2 force constants of an adsorbate by finite differences in our DFT code, 2 runs (71 atoms): 186 to 361 s each on 16 vCPUs (AMD EPYC, Intel Xeon)."]}